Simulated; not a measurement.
{"formula": "Ca3TcO6", "space_group": "R-3", "property": "magnetic ground state among collinear orders", "method": {"name": "r²SCAN", "program": "dft", "known_error": "On insulators without a U in our tests, it told rightly whether a magnet has a net moment or is an antiferromagnet in 124 of 135, missed measured ordered moments by 0.4 μB on average, and gave an order to 9 of 22 that really have none. Its competing phases and elements may have used any of our builds. Put on one zero, their energies agreed within 0.13 meV per atom in nine of ten, but about one magnetic run in fifty ended in another state."}, "notes": ["The moments are spins alone, and a site's is that within a sphere whose radius is about 0.4 of its atom's shortest bond. That holds only a third to three quarters of a 4d or 5d ion's spin.", "A label such as Tc1 counts that element's sites, in the structure's order."], "caution": "Some of these results are doubtful; see the notes after them.", "structure": {"cell": {"a": 9.341, "c": 10.888}, "sites": [["Ca", "18f", 0.0425, 0.27, 0.2035], ["Tc", "3a", 0, 0, 0], ["Tc", "3b", 0, 0, 0.5], ["O", "18f", 0.0268, 0.178, 0.8966], ["O", "18f", 0.0268, 0.1848, 0.4036]], "relaxed_in": "r²SCAN", "starting_structure": "a calculated one from the Alexandria database"}, "values": {"magnetic_order": "ferromagnetic", "kind_of_order_is_decided_in_this_method": true, "net_moment_μB_per_formula_unit": 1.0, "magnetisation_T": 0.085, "site_moments_μB": {"Tc1": 0.53, "Tc2": 0.54, "O1": [0.05, -0.02], "O2": [0.04, -0.02]}, "list_of_orders_from_another_structure_or_filling": [{"order": "parallel spins", "energy_meV_per_magnetic_atom": 0}, {"order": "spins opposed in all of the Tc1–Tc2 pairs at 5.44 Å and half at 5.68 Å", "energy_meV_per_magnetic_atom": 3.6}, {"order": "spins opposed in none of the Tc1–Tc2 pairs at 5.44 Å and all at 5.68 Å", "energy_meV_per_magnetic_atom": 4.8}, {"order": "spins opposed in all of the Tc1–Tc2 pairs at 5.44 Å and none at 5.68 Å", "energy_meV_per_magnetic_atom": 6.8}]}, "ground_state": {"method": "r²SCAN", "program": "dft", "energy_above_hull_meV_per_atom": 0}, "notes_on_the_results": {"notes": ["By their coarse meshes of k-points, the list's energies can be several meV off.", "The runs in the list of orders had another structure, spin state or filling of the orbitals than the ground state, so their energies don't measure the coupling of its spins.", "This is the lowest state found from 16 collinear starts. The list's distances and energies, per Tc, are from rougher runs with fewer k-points, on one structure close to the final one. With the two compared states relaxed and with the full k-points, the best other state (spins opposed in all of the pairs at 5.44 Å and none at 5.68 Å) lies 3.5 meV per Tc higher. The list leaves out further states, from +7.5 up.", "Parallel spins gain 34 meV per Tc on leaving the crystal's symmetry, under which the electrons share a degenerate level's orbitals equally. That comes from filling some of those orbitals rather than others, together with the distortion, and mostly from the filling if the atoms hardly move.", "A distortion to a lower symmetry strains the crystal by up to 0.7% and shifts atoms by up to 0.04 Å, which is averaged out in the structure that is given. Before that averaging, Tc1 has 6 O (2 at 1.87 and 4 at 1.94 Å); Tc2 has 6 O (2 at 1.88 and 4 at 1.95 Å).", "Without a U, the gap in r²SCAN of a compound with moments on an open d shell can be several times too narrow."]}}